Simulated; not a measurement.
{"series": "Ti(N(CH3)2)2Cl2* + H* → Ti(N(CH3)2)2Cl* + HCl* on C54-TiSi₂(111)", "what_changes": "the layer that covers the face", "about": "These values are gathered from the members' own records, and the series may have further members that aren't given here. A pair of members is compared in the methods that have both. The methods disagree on it if two put it in opposite orders, each by more than any stated margin, and it's otherwise too close to tell if one is within that margin. Signs are counted likewise. A percentage is null where the mean size is within the margin. Agreement between methods doesn't show that they're right.", "quantities": [{"quantity": "the top above the reactants, in eV", "methods_and_checks": ["Plane-wave PAW DFT. rev-vdW-DF2 made the structures and vibrations, from starts that learned potentials proposed, and r²SCAN+rVV10, optB88-vdW and RPBE are single points on those structures. optB88-vdW is close kin to rev-vdW-DF2, so their agreement shows little. RPBE has no dispersion, so it binds large fragments too weakly, to the slab and to each other. A star marks what is adsorbed. Energies are electronic, with no zero-point energy unless they say so. PET-MAD ran with D3 dispersion. A covered cell keeps its whole layer, and no barrier to getting through that is counted. Against 15 barriers of small molecules on Ru, Rh, Ir and NiAl, derived from measurements (three are those of functionals that match molecular beams, one of them RPBE), the mean absolute error was 0.41 eV (46% of the mean size) in rev-vdW-DF2, 0.50 (55%) in r²SCAN+rVV10, 0.35 (39%) in optB88-vdW and 0.16 (18%) in RPBE. On average rev-vdW-DF2 put the 7 from the gas 0.56 eV (77%) too low, the 5 splittings on the surface 0.29 eV (31%) too low and the 3 recombinations 0.28 eV (22%) too high. In rev-vdW-DF2, 29 differences between them of over 0.2 eV (0.87 on average) were 58% off, and 86% had the right sign. So rev-vdW-DF2 missed our pass mark (0.2 eV and 25%, with differences under 50% off and 85% right in sign). RPBE met it. Trends between faces are barely tested. No measured case had a halogen, a precursor or a large ligand, or was on Mo or a silicide. That check is of clean faces. Among spectators only two values were checked, water's binding among O on Ru and CO's barrier to burning among O on Rh (with 0.44 of a layer, against the measured 0.5), and the mean absolute error was 0.18 eV (20% of the mean size) in rev-vdW-DF2, 0.33 (37%) in r²SCAN+rVV10, 0.18 (21%) in optB88-vdW and 0.27 (30%) in RPBE. These are too few for a pass."], "members": [{"member": "none", "rev-vdW-DF2": 1.86, "r²SCAN+rVV10": 1.98, "optB88-vdW": 1.92, "RPBE": 1.67}, {"member": "H*, 19 in the cell, or 13.9 a nm²", "note": "Its own record lists doubts. ", "rev-vdW-DF2": 2.23, "r²SCAN+rVV10": 2.34, "optB88-vdW": 2.34, "RPBE": 2.36}], "agreement": {"margin": 0.05, "all methods but RPBE": {"on_each_member's_sign": {"agree": 2, "disagree": 0}, "on_each_pair's_order": {"agree": 1, "disagree": 0}}, "all methods": {"on_each_member's_sign": {"agree": 2, "disagree": 0}, "on_each_pair's_order": {"agree": 1, "disagree": 0}}, "r²SCAN+rVV10 against rev-vdW-DF2": {"on_each_member's_sign": {"agree": 2, "disagree": 0}, "on_each_pair's_order": {"agree": 1, "disagree": 0}, "mean_difference": 0.115, "mean_absolute_difference_as_percent_of_the_mean_size": 5.6, "mean_absolute_difference_in_changes_between_members_as_percent_of_their_mean_size": 2.7}, "optB88-vdW against rev-vdW-DF2": {"on_each_member's_sign": {"agree": 2, "disagree": 0}, "on_each_pair's_order": {"agree": 1, "disagree": 0}, "mean_difference": 0.085, "mean_absolute_difference_as_percent_of_the_mean_size": 4.2, "mean_absolute_difference_in_changes_between_members_as_percent_of_their_mean_size": 13.5}, "RPBE against rev-vdW-DF2": {"on_each_member's_sign": {"agree": 2, "disagree": 0}, "on_each_pair's_order": {"agree": 1, "disagree": 0}, "mean_difference": -0.03, "mean_absolute_difference_as_percent_of_the_mean_size": 7.8, "mean_absolute_difference_in_changes_between_members_as_percent_of_their_mean_size": 86.5}}}]}